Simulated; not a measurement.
{"formula": "MnNbVSe4", "space_group": "Cm", "property": "Bader charges", "method": {"name": "r²SCAN, with Bader's analysis of the density", "program": "our DFT code", "known_error": "In our tests on over 100 crystals, our DFT code's and VASP's mean charges of an element differed by 0.01 e in the median, and by about 0.3 e at most, in perchlorates, where our DFT code's match a calculation with all the electrons."}, "notes": ["Sites are numbered by element in the order of the structure's list, and are given only where an element's atoms differ by 0.05 e or more.", "A Bader charge is not an oxidation state: in a salt it's usually smaller, and in an alloy it also counts how the atoms share the space.", "Our own script averages the atoms' charges, and gives any maximum of the density on a bond between two like atoms of a non-metal or metalloid to those atoms.", "Electrons between the atoms, as in an electride, count as an atom's unless the density has a maximum there.", "The remaining notes are on the crystal's structure and ground state.", "r²SCAN can give a metal moments that are too large, or that the real one lacks, and can choose the wrong order."], "caution": "The crystal's structure or ground state is in some doubt; see the notes after the results.", "structure": {"cell": {"a": 13.797, "b": 3.603, "c": 6.369, "beta": 115.56}, "sites": [["Mn", "2a", 0, 0, 0], ["Nb", "2a", 0.2528, 0, 0.2898], ["V", "2a", 0.7463, 0, 0.698], ["Se", "2a", 0.115, 0, 0.4513], ["Se", "2a", 0.3617, 0, 0.0097], ["Se", "2a", 0.6379, 0, 0.9614], ["Se", "2a", 0.8871, 0, 0.5385]], "relaxed_in": "r²SCAN", "starting_structure": "a calculated one from the Open Quantum Materials Database"}, "values": {"mean_charges_e": {"Mn": 1.15, "Nb": 1.54, "V": 1.28, "Se": -0.99}, "charges_of_unlike_sites_e": {"Se1": -0.95, "Se2": -1.05, "Se3": -1.01, "Se4": -0.96}, "mean_basin_volumes_Å3": {"Mn": 11.9, "Nb": 14.1, "V": 11.0, "Se": 26.5}}, "ground_state": {"method": "r²SCAN", "program": "our DFT code", "energy_above_hull_meV_per_atom": 73, "magnetic_order": "antiferromagnetic"}, "notes_on_the_results": {"notes": ["The remaining notes are on the crystal's structure and ground state.", "In its magnetic order, a distortion strains the crystal by up to 0.3% and shifts atoms by up to 0.02 Å, which is averaged out in the structure that is given.", "The ground state's bands, in r²SCAN, touch or overlap only slightly, and that functional can close a real gap."]}, "run_times": {"this_property": ["Our DFT code, r²SCAN single point with Bader charges (14 atoms, 384 k-points, spin-polarised): 2.6 min on 16 vCPUs (AMD EPYC)."]}}